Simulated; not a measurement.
{"formula": "BaCu3Rh4O12", "space_group": "Im-3", "property": "magnetocrystalline anisotropy and orbital moments", "method": {"name": "r²SCAN with spin–orbit coupling, by second variation with a local stand-in for r²SCAN's exchange–correlation kernel in the spins' response", "program": "dft", "known_error": "On 20 ferromagnetic metals in our tests, given their measured structures and orders, it had the measured easy direction for 15 and the anisotropy constant within a factor of two for 10, but another order can reverse its sign."}, "notes": ["These values belong to the calculated collinear order, which may well not be the real one, and another order would have others.", "The finest k-mesh has 216 points, with 122 empty bands and a smearing of 0.1 eV.", "By its cubic symmetry the crystal has no anisotropy of second order.", "The remaining notes are on the crystal's structure and ground state.", "r²SCAN+U can choose the wrong magnetic order, or give one to a crystal that really has none."], "caution": "The crystal's structure or ground state is in some doubt; see the notes after the results.", "values": {"anisotropy_constant_MJ_per_m3": null}, "structure": {"cell": {"a": 7.511}, "sites": [["Ba", "2a", 0, 0, 0], ["Cu", "6b", 0, 0.5, 0.5], ["Rh", "8c", 0.25, 0.25, 0.25], ["O", "24g", 0, 0.1813, 0.3142]], "relaxed_in": "r²SCAN+U (U = 3 eV on Cu)", "starting_structure": "a calculated one from the Alexandria database"}, "ground_state": {"method": "r²SCAN+U", "program": "dft", "energy_above_hull_meV_per_atom": 56, "magnetic_order": "ferromagnetic"}, "notes_on_the_results": {"notes": ["None of the figures below is given as a value, since it is an oxide or a halide that comes out as a metal, which is often false and then spoils the anisotropy.", "Spin–orbit coupling is added to the collinear state by second variation. In r²SCAN the spin moments within atomic spheres are Cu 0.40, Rh 0.34, O 0.14 μB. This calculation leaves out the U, so its moments and gap differ from the ground state's. The net spin moment gives μ₀M = 0.25 T.", "Orbital moments within atomic spheres, in second variation, with the spins along a, and positive where parallel to the atom's spin: Cu 0.028; Rh 0.034; O 0.003 μB.", "The remaining notes are on the crystal's structure and ground state.", "The Rh ions lie on a symmetry axis and, by a rough count from the net moment, may have their d level partly filled, and no run started from a Jahn–Teller distortion that alternates from ion to ion. So r²SCAN+U could have missed a gap that needs such a distortion, or an order of the orbitals or charges.", "The crystal comes out as a metal with its U, which suits insulators: a U favours moments, and an order of charges or orbitals that would open a gap can be missed.", "The ground state leaves out spin–orbit coupling, which is strong on Rh, and can change or remove the moments, and with them the order and any gap."]}, "run_times": {"this_property": ["r²SCAN single point with force-theorem magnetic anisotropy, 2 runs (20 atoms, 6×6×6 k-mesh, spin-polarised): 44 to 51 s each on 16 vCPUs (Intel Xeon)."]}}